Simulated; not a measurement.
{"formula": "Sc4CoPt2", "space_group": "R-3m", "property": "magnetocrystalline anisotropy and orbital moments", "method": {"name": "r²SCAN with spin–orbit coupling, in the projected form, by second variation, summed by tetrahedra", "program": "dft", "known_error": "On 20 ferromagnetic metals in our tests, given their measured structures and orders, it had the measured easy direction for 16 and the anisotropy constant within a factor of two for 10, but another order can reverse its sign. r²SCAN has no unique form for spins that can tilt. On 60 random magnets with small cells, in the DFT code but with smearing, older PAW data and coarser k-meshes, the spin–orbit part in its multicollinear form, which we trust less, differed from the projected form's by a median of 21%, and had the other sign for 6. In the projected form, second variation came within 10% of self-consistent runs for 56 of the 58 of those that had both."}, "notes": ["With so heavy an element, second variation can be a third off a self-consistent result.", "The anisotropy is for 0 K, and includes the dipolar energy. We haven't tested the orbital moments against measurements.", "An element's sites are numbered as they come in the structure.", "The remaining notes are on the crystal's structure and ground state.", "r²SCAN puts the magnetic metals Cr, Fe and Co too low in energy beside many of their compounds, so one that has been made can seem unstable, most of all where that element is among its competing phases.", "r²SCAN can give a metal moments that are too large, or that the real one lacks, and can choose the wrong order."], "structure": {"cell": {"a": 4.548, "c": 22.213}, "sites": [["Sc", "6c", 0, 0, 0.125], ["Sc", "6c", 0, 0, 0.3759], ["Co", "3a", 0, 0, 0], ["Pt", "6c", 0, 0, 0.2516]], "relaxed_in": "r²SCAN", "starting_structure": "a calculated one from the Alexandria database"}, "values": {"anisotropy_constant_MJ_per_m3": 1.49, "anisotropy_energy_meV_per_magnetic_atom": 1.2, "easy_axis": "[0.50 1 0.27]", "hard_axis": "[0.50 1 −0.12]", "direction_is_clear_of_the_k_point_error": true, "orbital_moments_μB": {"spins along [0.50 1 0.27]": {"Sc1": -0.004, "Sc2": 0.0, "Co": 0.058}, "spins along a": {"Sc1": 0.003, "Sc2": -0.004, "Co": 0.055}}}, "ground_state": {"method": "r²SCAN", "program": "dft", "energy_above_hull_meV_per_atom": 27, "magnetic_order": "antiferromagnetic"}, "notes_on_the_results": {"notes": ["In the calculated order, spins are opposed in 2/3 of the Co–Co pairs at 4.55 Å. The real crystal's pattern can be another.", "Spin–orbit coupling is added to the collinear state by second variation. In r²SCAN the spin moments within atomic spheres are Co ±1.31 μB.", "The easiest direction is [0.50 1 0.27]. Spins along a cost 1.23 meV per magnetic atom more, and along [0.50 1 −0.12], the hardest, 5.53. The barrier between the first two is K = 1.49 MJ/m³, to within about 0.11 from the k-points and how they are summed. The order has less symmetry than the crystal, and this is for the domain whose spins are reversed by the shortest step along [110] and kept by that along a.", "In meV per magnetic atom, the energy along a less that along [0.50 1 0.27] is made of +1.13 from spin–orbit coupling in second variation with smearing, +0.11 from removing the smearing and +0.00 from the dipolar fields between the atoms (without a sample's shape). Half the change in each element's spin–orbit energy is Sc −0.01, Co +0.03, Pt +0.95. That splits what two elements cause together equally between them, and would add up to the first part if second order were exact.", "Orbital moments are means over a site's atoms, projected on orthogonalised (Löwdin) atomic orbitals, in second variation, and positive where parallel to the atom's spin.", "The dipolar part is summed over the spin density of the run without spin–orbit coupling. It leaves out each atom's field on itself, taking an atom to be all the points that lie nearest to it.", "In its projected form, r²SCAN sees the spin density only along the direction that is being tested, so a tilt of the spins away from that direction has no exchange field.", "The finest k-mesh has 3,456 points. The directions' energies are summed on it by tetrahedra, which have no smearing but converge more slowly with the k-mesh. The density, the spin and orbital moments and the elements' shares have a Gaussian smearing of 0.1 eV. The PAW data and the cutoff, of 627 eV, are the defaults of the DFT code."]}, "run_times": {"this_property": ["r²SCAN single point (14 atoms, 128 k-points, spin-polarised): 47 s on 8 vCPUs (Intel Xeon).", "NumPy and SciPy, dipolar sum over the spin density: 8 s on 8 vCPUs (Intel Xeon).", "r²SCAN single point with force-theorem magnetic anisotropy, continued from the converged state, 2 runs (14 atoms, 128 k-points, spin-polarised): 9.3 min (1,024-point k-mesh for the non-self-consistent bands) and 21 min (3,456-point k-mesh for the non-self-consistent bands) on 8 vCPUs (Intel Xeon).", "Together these used 4.2 vCPU-hours."]}}